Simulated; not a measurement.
{"formula": "ScCoPdGa", "space_group": "F-43m", "property": "Bader charges", "method": {"name": "r²SCAN, with Bader's analysis of the density", "program": "our DFT code", "known_error": "In our tests on over 100 crystals, our DFT code's and VASP's mean charges of an element differed by 0.01 e in the median, and by about 0.3 e at most, in perchlorates, where our DFT code's match a calculation with all the electrons."}, "notes": ["A Bader charge is not an oxidation state: in a salt it's usually smaller, and in an alloy it also counts how the atoms share the space.", "Our own script averages the atoms' charges, and gives any maximum of the density on a bond between two like atoms of a non-metal or metalloid to those atoms.", "Electrons between the atoms, as in an electride, count as an atom's unless the density has a maximum there.", "The remaining notes are on the crystal's structure and ground state.", "r²SCAN puts the magnetic metals Cr, Fe and Co too low in energy beside many of their compounds, so one that has been made can seem unstable, most of all where that element is among its competing phases.", "r²SCAN can give a metal moments that are too large, or that the real one lacks, and can choose the wrong order."], "structure": {"cell": {"a": 6.195}, "sites": [["Sc", "4a", 0, 0, 0], ["Co", "4c", 0.25, 0.25, 0.25], ["Pd", "4d", 0.75, 0.75, 0.75], ["Ga", "4b", 0.5, 0.5, 0.5]], "relaxed_in": "r²SCAN", "starting_structure": "a calculated one from the Open Quantum Materials Database"}, "values": {"mean_charges_e": {"Sc": 1.55, "Co": -0.4, "Pd": -1.14, "Ga": -0.01}, "mean_basin_volumes_Å3": {"Sc": 9.8, "Co": 15.0, "Pd": 19.7, "Ga": 14.9}}, "ground_state": {"method": "r²SCAN", "program": "our DFT code", "energy_above_hull_meV_per_atom": 44, "magnetic_order": "antiferromagnetic"}, "run_times": {"this_property": ["Our DFT code, r²SCAN single point with Bader charges (8 atoms, 720 k-points, spin-polarised): 51 s on 4 vCPUs (AMD EPYC)."]}}